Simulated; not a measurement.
{"fragment": "Cl", "formula": "Cl", "covered_by": "iPr-amd*, 2 in the cell, or 1.3 a nm²", "abbreviations": {"iPr-amd": "N,N'-diisopropylacetamidinate, C8H17N2"}, "face": "CoSi(100)", "about": "Part of a network of reactions for the thermal atomic layer deposition of CoSi on itself. The slab was cut from the crystal at rev-vdW-DF2's lattice (a = 4.419 Å), and is 7.5 Å thick, with its lowest 50% of atoms held and Co and Si outermost. In rev-vdW-DF2 it had the lowest surface energy, by only 1 to 3%, of 29 endings of 6 low-index faces that aren't polar, each in its smallest cell, at chemical potentials midway between those of the film's equilibria with its two neighbouring solids. In rev-vdW-DF2's tests of this slab with Cl, CO and an adatom, a finer k-mesh than the energies' moved an energy of adsorption by up to 0.008 eV (0.5%), a wider cell (where the site was the same) by 0.005 eV (0.3%), and more held layers by 0.01 eV (0.7%), where the percentages are of those energies' mean size. The clean slab has no moment in rev-vdW-DF2, but r²SCAN+rVV10 has a magnetic state that is 20 meV an atom lower, which isn't used.", "method": "Plane-wave PAW DFT in our DFT code. rev-vdW-DF2 made the structures and vibrations, from starts that learned potentials proposed, and r²SCAN+rVV10, optB88-vdW and RPBE are single points on those structures. optB88-vdW is close kin to rev-vdW-DF2, so their agreement shows little. RPBE has no dispersion, so it binds large fragments too weakly, to the slab and to each other. A star marks what is adsorbed. Energies are electronic, with no zero-point energy unless they say so. PET-MAD ran with D3 dispersion. The slab is Co64Si64, with its lowest 64 atoms held, in a cell of 1.56 nm² by 25 Å, with a dipole correction. Its k-mesh is 2×2 shifted for structures and 2×2 shifted for energies, which are extrapolated from a Gaussian smearing of 0.2 eV. Each energy had a search for lower electronic states. rev-vdW-DF2's also tested for a magnet, and the other methods have spin only where it found one. In a bond or a structure the slab's atoms are marked (s) and the layer's (l), and z is from the slab's highest atom under the layer alone. Atoms count as bonded within 1.22 times the sum of their covalent radii plus 0.1 Å, and hollows of different stacking aren't told apart. Wavenumbers are with the slab held still, so by the reduced mass the stretch of a bond to one of its atoms is too low, by up to about half where that atom is much the lighter. The layer is held still too, so the stretch of a heavy atom's bond to one of its light atoms can be several times too low. The layer's copies are spectators, and whatever the equation names is added to them. Every structure has that same count, which stay whole on the slab but are arranged anew, and its energy is taken against the layer alone, as its own search arranged it, which needn't be the lowest way. What is added can squeeze the spectators into the rest of a small cell, which can cost more than on a wide face at this coverage. Only a metal atom that is added, bare or in a complex, may bond to spectators, and not if one of its ligands is their like. Any other bond to one counts as another species, and so as another step. Whether such a layer would form, or last at a process's temperature, isn't tested here.", "the_layer_alone_in_rev-vdW-DF2": {"copies_by_their_bonds": {"N to 1 Co; N to 1 Si": 2}}, "known_errors": ["Against 9 binding energies of H, O and small molecules on Ru, Rh and Ir, derived from measurements, the mean absolute error was 0.33 eV (29% of the mean size) in rev-vdW-DF2, 0.49 (43%) in r²SCAN+rVV10, 0.33 (29%) in optB88-vdW and 0.29 (25%) in RPBE. In rev-vdW-DF2, all of them were too strong. RPBE's error is mostly that of NH₃ and two alkanes, which it binds too weakly or not at all. In rev-vdW-DF2, 7 differences between them of over 0.2 eV (0.61 on average) were 25% off, and 100% had the right sign. So rev-vdW-DF2 missed our pass mark (0.2 eV and 25%, with differences under 50% off and 85% right in sign). Trends between faces are barely tested. No measured case had a halogen, a precursor or a large ligand, or was on Mo or a compound.", "That check is of clean faces. Among spectators only two values were checked, water's binding among O on Ru and CO's barrier to burning among O on Rh (with 0.44 of a layer, against the measured 0.5), and the mean absolute error was 0.18 eV (20% of the mean size) in rev-vdW-DF2, 0.33 (37%) in r²SCAN+rVV10, 0.18 (21%) in optB88-vdW and 0.27 (30%) in RPBE. These are too few for a pass.", "A lower arrangement may exist. A fragment that is no step's reactant has seldom had such a start.", "Of 161 random states and tops on covered faces, a search twice as long from another seed found one lower by over 0.1 eV for 29 (18%), by 1.12 eV at most, and only a higher one for 25. It found one for 1 of the 2 that had none.", "In 14 random cases with no spin in the narrower cells, VASP's r²SCAN+rVV10 gave the saddles' heights over their two ends within 0.008 eV of this program's on average (1.0% of their mean size), and 0.04 eV at worst."], "search": "The learned potential PET-MAD relaxed 72 starts, and then 32 changes to the lowest. Another learned potential relaxed the lowest again. DFT relaxed 4 of the proposed structures.", "reaction": "Cl(g) → Cl*", "its_energy_eV": {"covered": {"rev-vdW-DF2": -3.55, "r²SCAN+rVV10": -3.65, "optB88-vdW": -3.53, "RPBE": -2.94, "range": "0.71 eV, 21% of their mean size (0.12 eV without RPBE)", "signs": "agree"}, "clean": {"rev-vdW-DF2": -3.45, "r²SCAN+rVV10": -3.55, "optB88-vdW": -3.41, "RPBE": -3.01}}, "rise_from_the_clean_face_eV": {"rev-vdW-DF2": -0.1, "r²SCAN+rVV10": -0.11, "optB88-vdW": -0.12, "RPBE": 0.07, "range": "0.19 eV, of values near zero (0.02 eV without RPBE)", "signs": "differ, but only by RPBE's"}, "in_rev-vdW-DF2": {"bonded": "Cl to 1 Co and 1 Si", "bonded_on_the_clean_face": "Cl to 1 Co and 1 Si", "bonds_to_the_slab_Å": {"Cl1–Co(s)": [2.3], "Cl1–Si(s)": [2.47]}, "bader_charge_e": -0.59, "work_function_eV": {"the_layer_alone": 3.44, "with_it": 3.58}, "wavenumbers_cm-1": "83 95 216", "to_the_nearest_spectators_Å": ["Cl1–H(l) 2.72", "Cl1–H(l) 4.69"], "structure_Å": "Cl1 0.00 0.00 1.92; Si(s) -1.17 0.67 -0.15; Co(s) 0.98 -0.40 -0.13; H(l) 2.13 -0.22 3.59; H(l) 2.53 -3.76 3.14"}, "notes": ["Some of the clean face's values are from a cell of another width."], "run_times": ["a search for a fragment's layers with the learned potential PET-MAD (236 atoms): 4,004 s on 16 vCPUs (AMD EPYC).", "anneals by molecular dynamics, and relaxations with a learned potential, and not DFT (182 atoms): 47 s on one shared H100.", "relaxations with a learned potential, and not DFT, 2 runs (182 to 183 atoms): 2 to 3 s each on one shared H100.", "rev-vdW-DF2 relaxation of a slab in our DFT code, 9 runs (182 to 183 atoms): 154 to 863 s each on 16 vCPUs (AMD EPYC, Intel Xeon).", "rev-vdW-DF2 single point on a slab in our DFT code, with a search for lower electronic states, 4 runs (182 to 183 atoms): 168 to 2,221 s each on 16 vCPUs (AMD EPYC, Intel Xeon).", "a search for a fragment's poses with the learned potential PET-MAD (129 atoms): 189 s on 16 vCPUs (Intel Xeon).", "a search for a fragment's poses among spectators with the learned potential PET-MAD (183 atoms): 1,731 s on 16 vCPUs (Intel Xeon).", "r²SCAN+rVV10 single point on a slab in our DFT code, with a search for lower electronic states, 2 runs (182 to 183 atoms): 268 to 472 s each on 16 vCPUs (AMD EPYC).", "optB88-vdW single point on a slab in our DFT code, with a search for lower electronic states, 2 runs (182 to 183 atoms): 70 to 71 s each on 16 vCPUs (AMD EPYC).", "RPBE single point on a slab in our DFT code, with a search for lower electronic states, 2 runs (182 to 183 atoms): 44 to 57 s each on 16 vCPUs (AMD EPYC).", "rev-vdW-DF2 force constants of an adsorbate by finite differences in our DFT code (183 atoms): 280 s on 16 vCPUs (AMD EPYC)."]}